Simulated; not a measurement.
{"formula": "CsHgRuCl6", "space_group": "P312", "property": "magnetic ground state among collinear orders", "method": {"name": "r²SCAN+rVV10", "program": "dft", "known_error": "On insulators without a U in our tests, it told rightly whether a magnet has a net moment or is an antiferromagnet in 124 of 135, missed measured ordered moments by 0.4 μB on average, and gave an order to 9 of 22 that really have none. Its competing phases and elements may have used any of our builds. Put on one zero, their energies agreed within 0.13 meV per atom in nine of ten, but about one magnetic run in fifty ended in another state."}, "notes": ["The moments are spins alone, and a site's is that within a sphere whose radius is about 0.4 of its atom's shortest bond. That holds only a third to three quarters of a 4d or 5d ion's spin.", "The values with spin–orbit coupling rest on a further run, with no atom moved and the spins started along c. All the others leave it out.", "Without a U, the gap in r²SCAN+rVV10 of a compound with moments on an open d shell can be several times too narrow.", "With spin–orbit coupling a gap in r²SCAN+rVV10 is usually too narrow, so it needn't be nearer the real one than the gap without.", "The magnetic orders were compared without spin–orbit coupling, which is strong on Ru, and can change which is lowest.", "The nearest spins form triangles, whose three spins can't all be opposed. So a non-collinear order, which this search leaves out, may be lower."], "caution": "Some of these results are doubtful; see the notes after them.", "structure": {"cell": {"a": 6.618, "c": 7.58}, "sites": [["Cs", "1a", 0, 0, 0], ["Hg", "1d", "1/3", "2/3", 0.5], ["Ru", "1f", "2/3", "1/3", 0.5], ["Cl", "6l", 0.3769, 0.0379, 0.3221]], "relaxed_in": "r²SCAN+rVV10", "starting_structure": "a calculated one from the Alexandria database"}, "values": {"magnetic_order": "antiferromagnetic", "kind_of_order_is_decided_in_this_method": false, "net_moment_μB_per_formula_unit": 0.0, "site_moments_μB": {"Ru": [0.72, -0.72]}, "with_spin_orbit": {"sizes_of_spin_moments_μB": {"Ru": 0.7}}, "without_it_on_the_same_k_points": {"sizes_of_spin_moments_μB": {"Ru": 0.72}}, "list_of_orders": [{"order": "the ground state's order (spins opposed in 2/3 of the Ru–Ru pairs at 6.62 Å and all at 7.58 Å)", "energy_meV_per_magnetic_atom": -0.6}, {"order": "spins opposed in 2/3 of the Ru–Ru pairs at 6.62 Å and half at 7.58 Å", "energy_meV_per_magnetic_atom": -0.6}, {"order": "spins opposed in 2/3 of the Ru–Ru pairs at 6.62 Å and none at 7.58 Å", "energy_meV_per_magnetic_atom": -0.5}, {"order": "spins opposed in none of the Ru–Ru pairs at 6.62 Å and all at 7.58 Å", "energy_meV_per_magnetic_atom": -0.1}, {"order": "parallel spins", "energy_meV_per_magnetic_atom": 0}]}, "ground_state": {"method": "r²SCAN+rVV10", "program": "dft", "energy_above_hull_meV_per_atom": 62}, "notes_on_the_results": {"notes": ["By their coarse meshes of k-points, the list's energies can be several meV off.", "The lowest orders that were compared lie within 1 meV per magnetic atom of each other, so in this method the crystal would order only below about 10 K, if at all, unless other pairs of spins couple more strongly.", "The magnetic order is undecided, since the lowest states are too close to rank with confidence. One of them has a net moment of 1.0 μB per formula unit, and the values are for another. Spins are opposed in 2/3 of the Ru–Ru pairs at 6.62 Å and in all at 7.58 Å. The spins form alternating (101) layers, 4.6 Å apart. With its spins parallel, the net moment is 1.00 μB per formula unit, which counts the spin outside the spheres too.", "This is the lowest state found from six collinear starts. The list's distances and energies, per Ru, are from rougher runs with fewer k-points, on the structure relaxed from parallel spins. With the full k-points, and relaxed only where that promised a gain, this state lies 0.6 meV per Ru below parallel spins. Relaxing this order promised next to no gain, so its structure is the one to which the parallel start relaxed. The gap depends on the order: in r²SCAN+rVV10 and on the same k-points, another state, with a net moment of 1.0 μB per formula unit, has a gap that is 0.34 eV narrower. The list leaves out the state without moments, which lies at +272."]}}